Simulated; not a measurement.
{"formula": "MnNi9In2", "space_group": "P4/mmm", "property": "relaxed structure and formation energy", "method": {"name": "r²SCAN", "program": "dft", "known_error": "On magnetic metals in our tests, it missed measured formation enthalpies by 0.08 eV per atom and volumes by 2% on average. Its competing phases and elements may have used any of our builds. Put on one zero, their energies agreed within 0.13 meV per atom in nine of ten, but about one magnetic run in fifty ended in another state."}, "notes": ["The hull is built from a list of measured and predicted phases of these elements, in the same method. Most of those were relaxed by a learned potential and then loosely by DFT, which in a few left the potential's cell as it was.", "In our tests the cohesive energies of 22 transition metals missed by 0.4 eV per atom on average, and a compound carries its elements' errors in proportion.", "The states at the Fermi level are averaged over about 0.1 eV.", "A label such as Ni1 counts that element's sites, in the structure's order.", "Our list of phases has no other structure of this formula, so none was compared.", "r²SCAN can give a metal moments that are too large, or that the real one lacks, and can choose the wrong order."], "values": {"formation_energy_eV_per_atom": -0.085, "energy_above_hull_meV_per_atom": 57, "cohesive_energy_eV_per_atom": 4.24, "band_gap_eV": 0.0, "states_at_fermi_level_per_eV_per_atom": 0.64, "unenhanced_sommerfeld_coefficient_mJ_per_K2_per_mol_of_atoms": 1.52, "density_g_per_cm3": 9.26, "volume_Å3_per_atom": 12.15, "magnetic_order": "ferromagnetic", "kind_of_order_is_decided_in_this_method": true, "net_moment_μB_per_formula_unit": 7.43, "dimensions_of_bonding": 3, "is_polar": false, "nearest_neighbours_Å": {"Mn–Ni": 2.49, "Ni–Ni": 2.49, "Ni–In": 2.59}, "neighbours": {"Mn": "12 Ni (8 at 2.49 and 4 at 2.59 Å) [cuboctahedron]", "Ni1": "8 Ni at 2.49 Å and 4 Mn at 2.59 Å [cuboctahedron]", "Ni2": "8 Ni (4 at 2.59 and 4 at 2.61 Å) and 4 In at 2.62 Å [cuboctahedron]", "Ni3": "4 In at 2.59 Å and 8 Ni (4 at 2.61 and 4 at 2.63 Å) [cuboctahedron]", "Ni4": "2 Mn at 2.49 Å, 8 Ni (2 at 2.49, 4 at 2.59 and 2 at 2.63 Å) and 2 In at 2.62 Å [cuboctahedron]", "In": "12 Ni (4 at 2.59 and 8 at 2.62 Å) [cuboctahedron]"}, "shortest_distances_of_other_pairs_Å": {"Mn–In": 3.57, "Mn–Mn": 3.66, "In–In": 3.66}, "lowest_mixture_of_other_formulas": [{"formula": "NiIn", "space_group": "P6/mmm", "share_of_atoms": 0.333, "formation_energy_eV_per_atom": -0.222, "structure_is_from": "the Materials Project"}, {"formula": "MnNi3", "space_group": "Pm-3m", "share_of_atoms": 0.333, "formation_energy_eV_per_atom": -0.203, "structure_is_from": "the Materials Project"}, {"formula": "Ni", "share_of_atoms": 0.333}], "energy_above_that_mixture_meV_per_atom": 57}, "structure": {"cell": {"a": 3.659, "c": 10.89}, "sites": [["Mn", "1a", 0, 0, 0], ["Ni", "1c", 0.5, 0.5, 0], ["Ni", "2e", 0, 0.5, 0.5], ["Ni", "2h", 0.5, 0.5, 0.3294], ["Ni", "4i", 0, 0.5, 0.1554], ["In", "2g", 0, 0, 0.3281]], "relaxed_in": "r²SCAN", "before_relaxation": {"source": "a guess, made by putting other elements into a known structure and scaling its cell", "space_group": "P4/mmm", "cell": {"a": 3.632, "c": 10.855}, "sites": [["Mn", "1a", 0, 0, 0], ["Ni", "1c", 0.5, 0.5, 0], ["Ni", "2e", 0, 0.5, 0.5], ["Ni", "2h", 0.5, 0.5, 0.3338], ["Ni", "4i", 0, 0.5, 0.1671], ["In", "2g", 0, 0, 0.3338]]}}, "notes_on_the_results": {"notes": ["DFT reaches this structure both by itself and after a learned potential has taken the relaxation's first steps. No distortion of lower symmetry was looked for, except any that an order of spins or orbitals brings, so the crystal may be unstable against one.", "The formation energy is relative to antiferromagnetic δ-Mn (lower in r²SCAN than its usual form), ferromagnetic fcc Ni and tetragonal In."]}, "run_times": {"relaxation_and_ground_state": ["The learned potential PET-OMat, first guess at the structure, which DFT may not use (12 atoms): 9 s on 4 vCPUs (Intel Xeon).", "r²SCAN single point, 5 runs (12 atoms, spin-polarised): from 22 s (100 k-points) to 41 s (256 k-points, light settings) on 4 vCPUs (Intel Xeon), summing to 2.6 min.", "r²SCAN single point, 8 runs (spin-polarised): from 10 s (12 atoms, 588 k-points) to 57 s (48 atoms, 98 k-points, light settings) on 16 vCPUs, summing to 3.2 min.", "r²SCAN relaxation, 3 runs (spin-polarised): from 6 s (12 atoms, 128 k-points, 5 steps) to 28 s (24 atoms, 128 k-points, 4 steps) on 16 vCPUs, summing to 44 s.", "r²SCAN relaxation (24 atoms, 128 k-points, spin-polarised, 5 steps): 8.6 min on 16 vCPUs (AMD EPYC).", "r²SCAN single point, 2 runs (24 atoms, 392 k-points, spin-polarised): 7.5 to 8.0 min each on 16 vCPUs (AMD EPYC).", "r²SCAN single point with band energies (12 atoms, 588 k-points, bands at 156 k-points, spin-polarised): 13 s on 16 vCPUs (AMD EPYC).", "Together these used 7.7 vCPU-hours."]}}